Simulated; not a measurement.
{"formula": "BaPt2In3", "space_group": "C2/m", "property": "electric field gradients and quadrupole couplings", "method": {"name": "r²SCAN", "program": "dft", "known_error": "These runs use's own PAW data, which differ from the ground state's."}, "notes": ["The gradients are for atoms at rest. Vzz is the tensor's principal value of largest size. A coupling is the size of eQVzz/h, for the isotope's tabulated quadrupole moment Q (Stone, IAEA, INDC(NDS)-0833, 2021). A site's number counts its element's sites in the structure's order.", "Spin–orbit coupling is left out, which can move the gradients at and beside Pt and In. In our tests it moved some heavy elements' by next to nothing, and Bi's in Bi₂Se₃ by over half."], "caution": "Some of these results are doubtful; see the notes after them.", "values": {"sites": {"Ba1": {"Vzz_1e21_V_per_m2": -3.66, "asymmetry": 0.3, "isotope": "137Ba", "quadrupole_coupling_size_MHz": 20.9, "highest_NQR_line_MHz": 10.6}, "Ba2": {"Vzz_1e21_V_per_m2": -5.05, "asymmetry": 0.47, "isotope": "137Ba", "quadrupole_coupling_size_MHz": 28.8, "highest_NQR_line_MHz": 14.9}, "Pt1": {"Vzz_1e21_V_per_m2": 21.5, "asymmetry": 0.1, "Vzz_axis": "at 74° to its shortest bond (to In)"}, "Pt2": {"Vzz_1e21_V_per_m2": -1.68, "asymmetry": 0.79, "Vzz_axis": "towards a neighbouring In"}, "Pt3": {"Vzz_1e21_V_per_m2": -14.1, "asymmetry": 0.41, "Vzz_axis": "towards a neighbouring In"}, "In1": {"Vzz_1e21_V_per_m2": -14.8, "asymmetry": 0.29, "isotope": "115In", "quadrupole_coupling_size_MHz": 275, "highest_NQR_line_MHz": 45.6}, "In2": {"Vzz_1e21_V_per_m2": 18.1, "asymmetry": 0.35, "isotope": "115In", "quadrupole_coupling_size_MHz": 337, "highest_NQR_line_MHz": 55.6}, "In3": {"Vzz_1e21_V_per_m2": -7.98, "asymmetry": 0.05, "isotope": "115In", "quadrupole_coupling_size_MHz": 149, "highest_NQR_line_MHz": 24.8}, "In4": {"Vzz_1e21_V_per_m2": -8.28, "asymmetry": 0.55, "isotope": "115In", "quadrupole_coupling_size_MHz": 155, "highest_NQR_line_MHz": 25.1}, "In5": {"Vzz_1e21_V_per_m2": -9.8, "asymmetry": 0.33, "isotope": "115In", "quadrupole_coupling_size_MHz": 183, "highest_NQR_line_MHz": 30.2}}}, "structure": {"cell": {"a": 17.918, "b": 4.546, "c": 11.235, "beta": 108.95}, "sites": [["Ba", "2a", 0, 0, 0], ["Ba", "4i", 0.1593, 0, 0.7083], ["Pt", "4i", 0.1982, 0, 0.1279], ["Pt", "4i", 0.3636, 0, 0.5576], ["Pt", "4i", 0.4768, 0, 0.2234], ["In", "2d", 0, 0.5, 0.5], ["In", "4i", 0.043, 0, 0.3517], ["In", "4i", 0.2179, 0, 0.3924], ["In", "4i", 0.3289, 0, 0.0389], ["In", "4i", 0.3699, 0, 0.7997]], "relaxed_in": "r²SCAN", "starting_structure": "a calculated one from the Alexandria database"}, "ground_state": {"method": "r²SCAN", "program": "dft", "energy_above_hull_meV_per_atom": 47, "magnetic_order": "none"}, "notes_on_the_results": {"notes": ["At Pt2, a coarser mesh of k-points changes the gradient by 22%.", "By Löwdin's projections in the DFT code, Pt1's d orbitals hold 9.16 electrons, and dxy + dx²−y² − (dxz + dyz)/2 − dz² is −0.09, with z along the axis of Vzz; Pt2's d orbitals hold 9.09 electrons, and dxy + dx²−y² − (dxz + dyz)/2 − dz² is +0.04, with z along the axis of Vzz; Pt3's d orbitals hold 9.12 electrons, and dxy + dx²−y² − (dxz + dyz)/2 − dz² is +0.04, with z along the axis of Vzz. These counts move charge from anions to cations, so they compare only between sites with like neighbours, and to about 0.03 electron. A positive imbalance makes Vzz more positive, but uneven p orbitals, which aren't counted, often outweigh it.", "The gradient at Pt1, Pt2 and Pt3 is what is left of large parts that cancel.", "At Ba1, Ba2, In1, In2, In3, In4 and In5, a coarser mesh of k-points may change the gradient by up to a quarter, or by 0.04 × 10²¹ V/m² where it is small.", "We haven't compared a gradient at Pt1, Pt2 and Pt3 with measurement, so the known error doesn't cover it."]}, "run_times": {"this_property": ["r²SCAN single point with electric field gradients (18 atoms, 480 k-points): 1.9 min on 16 vCPUs (Intel Xeon).", "r²SCAN single point with electric field gradients on a coarser k-mesh as a check (18 atoms, 225 k-points): 3.0 min on 4 vCPUs (Intel Xeon).", "r²SCAN single point (18 atoms, 225 k-points): 40 s on 16 vCPUs (AMD EPYC).", "Together these used 54 vCPU-minutes."]}}